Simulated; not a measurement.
{"formula": "LaInO3", "space_group": "Pnma", "property": "barrier to an ion's migration", "of": {"ion": "La", "charge": 3, "mechanism": "vacancy", "path": "the easiest"}, "method": {"name": "HSE06 in a supercell, on paths from nudged elastic bands in the learned potential PET-MAD", "program": "The DFT code, with UPET 0.3.1 and ASE 3.30 for the paths", "known_error": "In our tests on 21 barriers of charged defects in insulators, nearly all of them vacancies, HSE06 missed the measured one by 0.16 eV on average and was too low in 17, where r²SCAN missed by 0.13 eV; none of those had a charge of over 2, for which supercells err more; the highest of those barriers is about 2.7 eV."}, "notes": ["The barrier is the least energy, above the lowest form of one isolated vacancy, at which the hops that were found join into an endless path. The energy to make the vacancy, its binding to other defects, and zero-point motion are left out.", "The supercell has 80 atoms and repeats every 11.5 Å, with the crystal's lattice held. The vacancy is made by removing La³⁺, against a uniform background charge, so no polaron goes with it. A real vacancy may take a lower charge than that. The lattice is r²SCAN's, and HSE06's own could give another barrier. The potential has no notion of charge, so its own energies may be those of another charge.", "The potential's own values and the size corrections come from structures that the learned potential PET-MAD relaxed and DFT didn't. The potential was trained on r²SCAN, and has no notion of charge.", "Each energy has its own size correction, for the strain between the defect and its periodic copies, which the potential finds in a cell of 320 atoms. By a sum over point charges, the charge's interaction with its copies makes the barrier too high by about 1.7 eV divided by the static permittivity, which wasn't calculated.", "HSE06 samples the supercell's whole zone with one special k-point.", "Fixed settings of the search for hops, unless a run says otherwise: BFGS relaxes the defect's forms to 0.015 eV/Å or for 150 steps, whichever comes first. A band starts with 5 to 9 images between its ends, and has springs of 1 eV/Å² and the improved tangent. FIRE moves it to 0.3 eV/Å or for 25 steps, and then, with its top image climbing and looser limits for the others, to 0.04 eV/Å or for 80 steps. A band that passes a resting place is split there. A top image that hasn't settled is then moved on its own, by BFGS. A hop is given up if its ends relax to other places, if over 0.12 eV/Å is left on its top image, or if an atom jumps over 2.2 Å between images. In a larger cell BFGS relaxes each form and saddle to 0.01 eV/Å or for 110 steps, with a saddle kept from moving along its band. Any band still running 120 minutes into the search is stopped, and so is any relaxation at 180 minutes.", "Fixed settings of DFT's correction of a hop: it takes up to 10 quasi-Newton steps, which start from the potential's force constants and move no atom over 0.2 Å. They end once the next is predicted to change the energy by under 0.02 eV, or 0.06 after the last that is allowed, and that change is added. A saddle whose first forces reach 0.15 eV/Å (rms) is also tested by a step off it, if any step is left. HSE06 takes its own such steps after the semilocal functional's, from that one's geometry and force constants wherever it has settled the cell.", "The remaining notes are on the crystal's structure and ground state.", "The gap in r²SCAN is typically 20 to 30% too narrow, by our tests."], "caution": "Some of these results are doubtful; see the notes after them.", "structure": {"cell": {"a": 5.949, "b": 8.252, "c": 5.734}, "sites": [["La", "4c", 0.0533, 0.25, 0.4845], ["In", "4a", 0, 0, 0], ["O", "4c", 0.4552, 0.25, 0.6129], ["O", "8d", 0.1984, 0.5598, 0.6961]], "relaxed_in": "r²SCAN", "starting_structure": "a measured one from the Crystallography Open Database"}, "values": {"barrier_eV": 2.97, "path_crosses_the_crystal": "along a", "hops_calculated_in_DFT": [{"between": "two La sites", "length_Å": 4.26, "direction": "along ⟨101⟩", "saddle_above_the_lowest_form_eV": 2.97}, {"between": "two La sites", "length_Å": 4.18, "saddle_above_the_lowest_form_eV": 3.04}, {"between": "two La sites", "length_Å": 4.01, "direction": "along ⟨101⟩", "saddle_above_the_lowest_form_eV": 3.44}], "neighbours_of_the_moving_ion": {"at_the_limiting_saddle": "4 O at 2.20 to 2.42 Å, 2 more O at 3.09 Å and 4 In at 3.12 to 3.19 Å", "nearest_other_atom_there": "O at 3.77 Å", "nearest_O_there_had_they_not_moved": "1.67 to 2.57 Å", "nearest_O_when_it_is_on_its_lattice_site": "6 at 2.38 to 2.72 Å"}, "size_correction_in_the_barrier_eV": 0.07, "by_the_learned_potential_alone": {"barrier_eV": 2.9, "energies_along_the_limiting_hop_without_size_correction_eV": [0.02, 0.33, 1.73, 2.82, 2.15, 1.34, 0.92, 0.45, 0.01], "limiting_hop_bows_by_Å": 0.4}}, "ground_state": {"method": "r²SCAN", "program": "dft", "energy_above_hull_meV_per_atom": 0, "magnetic_order": "none"}, "notes_on_the_results": {"notes": ["For comparison, r²SCAN by the DFT code puts the limiting saddle 3.02 eV above the same form of the vacancy, with the same correction for the cell's size, where HSE06 has 2.97.", "On the vacancy as r²SCAN had relaxed it, HSE06 found forces of 0.07 eV/Å (rms), and took 1 step, which moved atoms by up to 0.08 Å. On the saddle as r²SCAN had relaxed it, HSE06 found forces of 0.08 eV/Å (rms), and took 1 step, which moved atoms by up to 0.05 Å.", "HSE06's barrier was sought only for the easiest path. In the semilocal functional, the easiest path takes 3.02 eV, and joining hops into one network in all three directions takes 3.11 eV, by a calculation that rests partly on structures which only the potential relaxed.", "In the supercell the potential has 2.82 eV for the saddle that limits its own easiest path, and on the same structures, with no atom moved, a second potential, PET-OMat, has 2.78 eV.", "The search follows a limited number of forms and hops, and can miss a lower path. Of 6 candidate hops, 3 were followed to a saddle.", "The remaining notes are on the crystal's structure and ground state.", "Only estimates put some other structures of this formula higher, so one may still be lower. They rest partly on a stored DFT result in the DFT code's r²SCAN, and partly on structures that a learned potential relaxed, and DFT didn't."]}, "run_times": {"this_property": ["HSE06 single point, 9 runs: from 58 s (20 atoms, 18 k-points) to 5.6 min (79 atoms, 1 k-point, charged cell) on 16 vCPUs (AMD EPYC), summing to 41 min.", "r²SCAN single point, 9 runs: from 6 s (20 atoms, 18 k-points) to 64 s (79 atoms, 1 k-point, charged cell) on 4 vCPUs (AMD EPYC), summing to 7.8 min.", "The learned potential PET-MAD, relaxations and nudged elastic bands for a vacancy's hops (79 atoms, at least 3 paths, minima and saddles relaxed again with 319 atoms): 7.1 min on 16 vCPUs (AMD EPYC).", "The learned potential PET-MAD, finite-difference Hessian to precondition DFT's steps, 4 runs (79 atoms): 64 to 79 s each on 4 vCPUs (Intel Xeon), summing to 4.8 min.", "Together these used 14 vCPU-hours."]}}